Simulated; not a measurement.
{"formula": "CoPO4", "space_group": "Pna2_1", "property": "lattice thermal conductivity", "of": {"temperature_K": 600}, "method": {"name": "the phonons' Boltzmann equation with three-phonon, four-phonon and isotope scattering but none by spins, and wave-like tunnelling between branches, on forces from r²SCAN+U", "program": "The DFT code, phono3py 4.13 and FourPhonon 1.3, with our own scripts for the force constants", "known_error": "In our tests near 300 K, some in PBEsol, crystals that were too anharmonic for this method or had imaginary modes came out at 0.3 to 4 times the measured value."}, "notes": ["The crystal is taken as perfectly ordered, and any mixing of its elements on one kind of site, as in a solid solution, would usually lower the conductivity, and greatly if their masses differ widely.", "The forces are those of the antiferromagnetic state that was calculated, at 0 K. Heat that the spins carry is left out, and so is their scattering of phonons. That scattering would lower the lattice's part, above all where the spins are disordered. In our test at 300 K, MnF₂, MnO and MnTe, and NiO and Fe₂O₃ with a U, came out at 0.7 to 1.4 times their measured conductivities, but Cr₂O₃ at 3.4 times.", "An element's sites are numbered in the order in which the structure lists them.", "Wavevectors q are in the reciprocal axes of the conventional cell.", "The remaining notes are on the crystal's structure and ground state.", "In our tests on oxides, the gap in r²SCAN with a U missed measured ones by 0.5 eV on average, and was about as often too wide as too narrow.", "r²SCAN+U can choose the wrong magnetic order, or give one to a crystal that really has none."], "caution": "Some of these results are doubtful; see the notes after them.", "values": {"conductivity_W_per_m_K": null}, "structure": {"cell": {"a": 10.43, "b": 5.08, "c": 6.657}, "sites": [["Co", "4a", 0.1527, 0.1667, 0], ["P", "4a", 0.0963, 0.6687, 0.2552], ["O", "4a", 0.0433, 0.2516, 0.7942], ["O", "4a", 0.1028, 0.3708, 0.2166], ["O", "4a", 0.1448, 0.8126, 0.0669], ["O", "4a", 0.1769, 0.7346, 0.4423]], "relaxed_in": "r²SCAN+U (U = 2.3 eV on Co)", "starting_structure": "a calculated one from the Materials Project"}, "ground_state": {"method": "r²SCAN+U", "program": "dft", "energy_above_hull_meV_per_atom": 68, "magnetic_order": "antiferromagnetic"}, "notes_on_the_results": {"notes": ["Those differ slightly, which adds to the error of any difference between the runs, and can by itself fail a check.", "The conductivity isn't settled, since the calculation gives its phonons a mean width of 27.3% of their frequencies, counting none as over 100%, which is too wide for the method, whose limit is 8%. That width may be the method's error, since the crystal has stiff bonds, with phonons up to 1148 cm⁻¹, and where such bonds swing, as in a molecular ion, this method can overstate four-phonon scattering. Without four-phonon scattering, whose calculated rates are unsure once they are so high, the mean width would be 6.8%. The fitted force constants give no imaginary phonon.", "The solution itself came to 1.08 W/(m K), as a mean over directions. That and the figures below may be far off, and count as no values. In our tests, crystals that were too anharmonic mostly came out at 0.4 to 0.9 times their measured conductivities, but CuI at 4 times. The force constants were fitted to the forces in 70 randomly displaced supercells, with Born charges found by perturbation theory with PBEsol+U, on the crystal as relaxed in that, with a U of 3.32 eV on Co.", "By direction, the solution came to 1.07 W/(m K) along a, 1.04 along b and 1.13 along c.", "The heat capacity is 2.44 MJ/(m³ K). In displacements as large as classical thermal motion's, the cubic forces are 21% of the harmonic ones. The strongest bonds set that figure, which says little of a loosely held atom. Over all the modes, most of which carry little heat, the phonons' widths are on average 27.3% of their frequencies, and would be 6.8% without four-phonon scattering. Four-phonon collisions make 66% of the scattering of those that carry the heat.", "Half of the heat is carried by phonons below 47 cm⁻¹, and nine tenths below 324, in a spectrum that reaches 1148 and whose widest gap runs from 655 to 965. Half is carried by free paths of over 0.56 nm, in modes that hold 1.1% of the heat capacity. Half is carried by phonons that are faster than 1.9 km/s, and half by those that live longer than 0.31 ps. These medians follow whichever modes still carry the heat, so more scattering can raise them.", "By frequency, in steps of 50 cm⁻¹ from zero, the shares of the heat are 51, 21, 5, 3, 6, 1, 4, 3, 0 and 2%, with 3% above 500. By branch, counted from the lowest at each wavevector, the first 6 carry 9, 19, 21, 3, 6 and 5%, and the other 66 together 37%.", "These are the 8 modes with the largest shares of the heat on this mesh of 315 wavevectors, each with its number of equivalent wavevectors, its frequency, speed and lifetime, and their joint share: branch 3 at q = (0, 0, 1/7), ×2, 21 cm⁻¹, 2.8 km/s, 8.1 ps, 7.1%; branch 2 at q = (0, 0, 1/7), ×2, 20 cm⁻¹, 2.9 km/s, 5.2 ps, 4.8%; branch 3 at q = (0, 1/9, 0), ×2, 23 cm⁻¹, 2.9 km/s, 4.0 ps, 3.8%; branch 3 at q = (1/5, 0, 0), ×2, 20 cm⁻¹, 2.9 km/s, 3.6 ps, 2.9%; branch 2 at q = (1/5, 0, 0), ×2, 18 cm⁻¹, 2.7 km/s, 3.9 ps, 2.7%; branch 3 at q = (1/5, 0, 1/7), ×4, 35 cm⁻¹, 3.3 km/s, 1.4 ps, 2.6%; branch 2 at q = (0, 1/9, 0), ×2, 17 cm⁻¹, 2.8 km/s, 2.6 ps, 2.3%; branch 2 at q = (1/5, 0, 1/7), ×4, 20 cm⁻¹, 2.4 km/s, 2.1 ps, 2.1%. The modes nearest Γ also stand for the longer waves that the mesh misses, so their shares, and those of the lowest frequencies, depend on the mesh. The four-phonon rates are sampled at random, so the lifetime and share of a mode that is scattered mostly that way can be far off.", "It would be 46% higher without four-phonon scattering, the same with one isotope of each element, and the same by relaxation times, which treat every collision as resisting the flow. Tunnelling between modes gives 88% of it, or 0.95 W/(m K), which is left out of the shares of the heat above. In grains of 100 nm, whose walls scatter every phonon, it is 1.07 W/(m K), or 99% as much. That includes 0.95 W/(m K) of tunnelling, which was calculated again with the walls' scattering added to the modes' widths. Of the heat in those grains, tunnelling aside, half is carried below 51 cm⁻¹ and nine tenths below 331, and the lowest three branches carry 46%. With tunnelling, the conductivity within such a grain is 1.07 W/(m K) along a, 1.04 along b and 1.12 along c. Tunnelling isn't calculated again for the mean values without four-phonon scattering and with one isotope of each element, but is held at 0.95 W/(m K).", "By the fitted force constants, the lowest optical mode at Γ is 53 cm⁻¹, moving the atoms mostly along b, with 47% of its kinetic energy on O (18% on O1 and 15% on O3), 38% on Co and 16% on P; and the lowest mode of the waves that double the cell, at q = (1/2, 0, 0), is 23 cm⁻¹, moving the atoms mostly along b, with 42% of its kinetic energy on O (12% on O2 and 10% on O3), 39% on Co and 19% on P. Under 40 cm⁻¹ the fit can be off by tens of cm⁻¹, and can hide a weak instability. A mode can be low because its atoms are heavy, so these shares needn't show which atom is held most loosely.", "At 600 K its phonons are strongly damped. Heat then also shifts their frequencies, which is left out, and can change the value by a third or more. The widths and the four-phonon share may be too high, and the conductivity too low, since the crystal has stiff bonds, with phonons up to 1148 cm⁻¹, and where such bonds swing, as in a molecular ion, this method can overstate four-phonon scattering.", "A separate calculation of its harmonic spectrum, by frozen waves, found no imaginary mode at its own wavevectors.", "The remaining notes are on the crystal's structure and ground state.", "Another structure of this formula, one from the Materials Project in space group Cmcm, lies 53 meV per atom below the crystal.", "Another structure of this formula, one from the Materials Project in space group Pnma, lies 46 meV per atom below the crystal."]}, "run_times": {"this_property": ["Drawing of randomly displaced supercells: 3 s on 4 vCPUs (AMD EPYC).", "r²SCAN+U single point, 73 runs (spin-polarised): from 27 s (96 atoms, 4 k-points) to 5.8 min (120 atoms, 2×2×2 k-mesh) on 16 vCPUs, summing to 1.8 h.", "r²SCAN+U single point, with its SCF unconverged (96 atoms, 8 k-points, spin-polarised): 20 min on 16 vCPUs (Intel Xeon).", "r²SCAN+U single point (96 atoms, 8 k-points, spin-polarised): 37 min on 32 vCPUs (Intel Xeon).", "PBEsol+U single point, 4 runs (24 atoms, spin-polarised): from 14 s (18 k-points, light settings) to 44 s (36 k-points) on 4 vCPUs (Intel Xeon), summing to 1.7 min.", "PBEsol+U single point (24 atoms, 108 k-points, spin-polarised): 16 s on 16 vCPUs (AMD EPYC).", "PBEsol+U search for the lowest filling of the orbitals, 2 runs (24 atoms, 8 k-points, spin-polarised, light settings): 18 to 37 s each on 4 vCPUs (Intel Xeon).", "PBEsol+U relaxation (24 atoms, 36 k-points, spin-polarised, 7 steps): 17 s on 16 vCPUs (AMD EPYC).", "PBEsol+U single point with band energies, 2 runs (24 atoms, 108 k-points, spin-polarised): 34 s (bands at 25 k-points) and 95 s (bands at 70 k-points) on 16 vCPUs (Intel Xeon).", "PBEsol+U DFPT permittivity and Born charges with their ground state (24 atoms, 72 k-points, further k-points of its own for the field's response, spin-polarised): 5.5 min on 16 vCPUs (Intel Xeon).", "phono3py and FourPhonon, phonon Boltzmann transport with three-phonon scattering and randomly sampled four-phonon processes, after a fit of force constants to given forces (24 atoms, 315 three-phonon q-points): 11 min on 16 vCPUs (AMD EPYC).", "Together these used 59 vCPU-hours."]}}